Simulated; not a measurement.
{"formula": "Li3Mn3VS8", "space_group": "R-3m", "property": "electric field gradients and quadrupole couplings", "method": {"name": "r²SCAN", "program": "dft", "known_error": "In our tests on 74 crystals, none a known magnet or with a U, 83 quadrupole couplings lay typically 10% from the measured ones, but small ones can be far off, and in four salts with nearly degenerate d orbitals Fe's Mössbauer splittings were mostly 1.6 to 3 times too large."}, "notes": ["The gradients are those of the magnetic state, whose order, uneven filling of the orbitals or slight distortion can give a site a gradient or an asymmetry that the structure's symmetry forbids.", "The remaining notes are on the crystal's structure and ground state.", "Without a U, r²SCAN can turn an insulating sulfide or selenide with moments into a metal, as r²SCAN did GaV₄S₈ in our tests, though most such metals had no gap in HSE06 either.", "r²SCAN can give a metal moments that are too large, or that the real one lacks, and can choose the wrong order."], "caution": "Some of these results are doubtful; see the notes after them.", "values": {"sites": null}, "structure": {"cell": {"a": 6.996, "c": 18.093}, "sites": [["Li", "9d", 0.5, 0, 0.5], ["Mn", "9e", 0.5, 0, 0], ["V", "3a", 0, 0, 0], ["S", "6c", 0, 0, 0.2553], ["S", "18h", 0.1672, 0.8328, 0.5934]], "relaxed_in": "r²SCAN", "starting_structure": "a calculated one from the Alexandria database"}, "ground_state": {"method": "r²SCAN", "program": "dft", "energy_above_hull_meV_per_atom": 33, "magnetic_order": "ferromagnetic"}, "notes_on_the_results": {"notes": ["The gradients are for atoms at rest. Vzz is the tensor's principal value of largest size, in 10²¹ V/m², and η its asymmetry. C_Q is the size of eQVzz/h, for ⁵¹V, which has spin 7/2 and Q = −52 mb (Stone, IAEA, INDC(NDS)-0833, 2021). A site's number counts its element's sites in the structure's order. None is given as a value, since a gradient at V didn't settle.", "The gradient at V didn't settle, since its Vzz of about −0.06 changes by 0.12 on a coarser mesh of k-points.", "Vzz at other sites: Li −0.03 (with η = 0.88, so of unsure sign), Mn −0.88, S1 −0.80, S2 −5.13.", "At another element's site that isn't called unsure, a coarser mesh of k-points may change the gradient by up to a quarter, or by 0.04 × 10²¹ V/m² where it is small.", "The remaining notes are on the crystal's structure and ground state.", "The V ions lie on a symmetry axis and, by a rough count from the net moment, may have their d level partly filled, and no run started from a Jahn–Teller distortion that alternates from ion to ion. So r²SCAN could have missed a gap that needs such a distortion, or an order of the orbitals or charges."]}, "run_times": {"this_property": ["r²SCAN single point with electric field gradients, 2 runs (15 atoms, spin-polarised): 42 s (7×7×7 k-mesh) and 81 s (9×9×9 k-mesh) on 16 vCPUs (Intel Xeon)."]}}